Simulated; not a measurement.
{"formula": "Pr2BiN", "space_group": "P4/nmm", "property": "band gap", "method": {"name": "HSE06, without phonons or spin–orbit coupling", "program": "our DFT code", "known_error": "In our tests HSE06 closed several narrow gaps, of up to 0.3 eV, and an optical one of 0.75 eV. A zero can also be false where the real crystal has a lower symmetry."}, "notes": ["The calculation keeps the crystal's symmetry, so it could miss a gap that needs orbitals or charges to order, or atoms to pair.", "The remaining notes are on the crystal's structure and ground state.", "Pr is calculated as trivalent, with its 4f electrons held in the core, so their moment and levels are left out. Its PAW file is pslibrary's, regenerated with an added f projector that was set by agreement with VASP.", "The ground state's values with spin–orbit coupling are our DFT code's without it, plus the changes that VASP finds in r²SCAN, since our DFT code can't add it with our PAW files that hold 4f electrons in the core."], "caution": "Some of these results are doubtful; see the notes after them.", "values": {"band_gap_eV": 0.0}, "structure": {"origin_choice": 2, "cell": {"a": 4.751, "c": 9.429}, "sites": [["Pr", "2a", 0.75, 0.25, 0], ["Pr", "2c", 0.25, 0.25, 0.3272], ["Bi", "2c", 0.25, 0.25, 0.6951], ["N", "2c", 0.25, 0.25, 0.0835]], "relaxed_in": "r²SCAN+rVV10", "starting_structure": "a calculated one from the Materials Project"}, "ground_state": {"method": "r²SCAN+rVV10", "program": "our DFT code", "energy_above_hull_meV_per_atom": 7, "band_gap_eV": 0.0, "band_gap_with_spin_orbit_eV": 0.0, "magnetic_order_without_4f_moments": "none"}, "notes_on_the_results": {"notes": ["The valence and conduction bands overlap, by at least 0.19 eV.", "With spin–orbit coupling a gap may open where bands touch or cross.", "The remaining notes are on the crystal's structure and ground state.", "The ground state's bands, in r²SCAN+rVV10, touch or overlap only slightly, and that functional can close a real gap."]}, "run_times": {"this_property": ["Our DFT code, HSE06 single point with band energies (8 atoms, 64 k-points, bands at 4 k-points): 88 s on 16 vCPUs (AMD EPYC)."]}}